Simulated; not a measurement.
{"formula": "Bi2Ti4O11", "space_group": "C2/c", "property": "point defect", "of": {"defect": "interstitial H"}, "method": {"name": "r²SCAN supercell at one k-point, searched from several starting structures in PBEsol, corrected for its size, and set against HSE06's band edges", "program": "VASP 6.6.1, with our DFT code for the band edges and the permittivity, and pydefect 0.10.1 for the correction", "known_error": "Hydrogen's levels were 0.07 eV from measured ones on average in eight semiconductors, though in wide gaps it came out deep where a shallow state is also seen; formation energies were 0.5 eV off for Schottky and Frenkel pairs, nearly all in halides, and a like calculation of neutral oxygen vacancies was 0.8 eV off."}, "notes": ["Charges from +1 to −1 were calculated, in a supercell of 102 atoms whose images lie 9.3 Å apart. There, at one mean-value k-point, away from Γ, VASP relaxed eleven defect structures with PBEsol, and then, with r²SCAN, the best at each charge that the defect held. A relaxation stops, often at its first step in the second functional, once it is predicted to gain under 4 meV more in the first or 8 meV in the second, and that gain is counted. One that runs out of steps may have up to 50 meV left. The size correction (after Kumagai and Oba) uses a static permittivity of 28 to 72 by axis."], "caution": "Some of these results are doubtful; see the notes after them.", "values": {"host_band_gap_eV": 3.6, "stable_charges": [1, -1], "transition_levels": [{"charges": "+1/-1", "above_valence_band_eV": 3.36, "below_conduction_band_eV": 0.23}], "formation_energy_with_fermi_level_at_valence_band_top_eV": {"+1": -1.69, "-1": 5.04}, "formation_energy_with_fermi_level_in_mid_gap_eV": 0.11, "growth_for_these_energies": {"favours_the_defect": "most", "chemical_potentials_from_elements_at_0_K_eV": {"H": -0.71}, "in_equilibrium_with": ["H₂ gas at 1000 K and 1 bar"]}}, "structure": {"cell": {"a": 14.673, "b": 3.805, "c": 15, "beta": 93.01}, "sites": [["Bi", "8f", 0.1788, 0.1717, 0.3197], ["Ti", "8f", 0.0522, 0.2508, 0.6403], ["Ti", "8f", 0.1464, 0.26, 0.0171], ["O", "4e", 0, 0.7718, 0.25], ["O", "8f", 0.054, 0.2496, 0.9254], ["O", "8f", 0.0786, 0.2519, 0.1285], ["O", "8f", 0.1376, 0.2469, 0.5345], ["O", "8f", 0.1839, 0.259, 0.7228], ["O", "8f", 0.2308, 0.2335, 0.9171]], "relaxed_in": "r²SCAN", "starting_structure": "a measured one from the Crystallography Open Database"}, "ground_state": {"method": "r²SCAN", "program": "our DFT code", "energy_above_hull_meV_per_atom": 0, "magnetic_order": "none"}, "notes_on_the_results": {"notes": ["Aligned by the mean electrostatic potential, HSE06's valence-band top lies 0.57 eV below r²SCAN's, and its conduction-band bottom 0.48 eV above r²SCAN's, whose gap is 2.54 eV with the supercell's settings. These values leave out spin–orbit coupling, which hardly changes the ground state's gap. Unless it is said below, a deep level stays put while those edges move, so its depth changes by that edge's shift.", "The level (+1/−1) takes more than one electron at once (negative U), and there the charge 0 lies 0.15 eV higher with its electron self-trapped (and its self-interaction taken out).", "At a charge of +1, it has 1 O at 0.99 Å. At a charge of −1, it has 1 Bi at 1.80 Å.", "These further numbers aren't settled. The distortion that traps the electron costs 0.74 eV, so that its light would peak at 2.77 eV.", "With the Fermi level at the valence-band top, the formation energy is 1.82 eV at a charge of 0. By these runs that charge is never stable.", "H₂ is taken as no richer than at 1000 K and 1 bar, and all else is at 0 K. Steam and hydrogen's other gaseous compounds are counted only as solids at 0 K, so in a crystal that hydrogen reduces easily the true formation energy is higher. With the Fermi level less than 1.69 eV above the valence-band top its energy is below zero, so it would form until it had pushed the Fermi level back.", "The level (+1/−1) lies inside r²SCAN's own conduction band, and would leave the gap if it moved with that edge to HSE06's. Only its likeliest places were calculated, so a lower one may have been missed. Only the nearest neighbours are listed, so longer bonds may be left out. In such a compound of Bi and Ti, HSE06's gap may be too wide as well as too narrow, and the levels' depths err with it. The edges' error also passes into the formation energies of charged states, and of those with a shallow or localised carrier.", "The remaining notes are on the crystal's structure and ground state.", "Without spin–orbit coupling, a wide gap in r²SCAN of an oxide of Bi is typically within about 10% of the measured edge of absorption."]}, "run_times": {"this_property": ["Our DFT code, r²SCAN single point (34 atoms, 24 k-points): 19 s on 4 vCPUs (AMD EPYC).", "Our DFT code, HSE06 single point with band energies (34 atoms, 24 k-points, bands at 3 k-points): 5.1 min on 16 vCPUs (AMD EPYC).", "Our DFT code, r²SCAN single point with band energies (34 atoms, 54 k-points, bands at 4 k-points): 12 s on 16 vCPUs (AMD EPYC).", "Our DFT code, r²SCAN DFPT Γ-point phonons, permittivity and Born charges with their ground state (34 atoms, 48 k-points, further k-points of its own for the field's response): 2.9 min on 16 vCPUs (AMD EPYC).", "Our DFT code, r²SCAN DFPT Γ-point phonons with their ground state (34 atoms, 150 k-points): 6.1 min on 16 vCPUs (AMD EPYC).", "pydefect, finite-size charge corrections, 16 runs: 2 to 7 s each on 4 vCPUs (AMD EPYC), summing to 49 s.", "Its runs, timed or not, include those on the perfect crystal, and any on an element, but not those behind its hull of competing phases."]}}